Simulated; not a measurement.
{"material": "amorphous TeO₂", "defect": "interstitial Cl", "method": "These results are calculated by density functional theory, in the hybrid HSE06 unless a key names another functional. The film is modelled by 6 periodic cells, with no surface, which were chosen from 8 for a low energy and a wide gap. First the learned potential PET-MAD-S 1.6 quenched them from the melt at about 50 K/ps, with springs to keep hot anions from pairing. r²SCAN then aged each by keeping whichever of over 100 local disturbances lowered it, and r²SCAN+rVV10 relaxed it to zero stress. Plain r²SCAN then relaxed its atoms once more. Each site is a random hollow of a cell. The film only relaxes about the defect, and isn't melted or annealed with it, so an impurity that was there during growth may be bonded otherwise. The search can move the defect by a bond or more, and to another place at each charge. Our plane-wave PAW DFT code relaxed each charge at fixed volume and spin, first in r²SCAN (500 eV) from distorted starts and from the neighbouring charges' structures, and then in HSE06 (450 eV) from the best of those, at Γ. Spin–orbit coupling and zero-point motion are left out. Charged cells have Kumagai and Oba's correction, and vertical levels that of Gake et al., both in our own code, with the film's dielectric constants from perturbation theory in r²SCAN, at Γ in one to three of its cells.", "known_error": "In our tests, mostly on vacancies, H and main-group guests in oxides and nitrides, a site's thermodynamic level in HSE06 moved by 0.05 eV in VASP at the same structures (root mean square), by 0.2 in a cell four times as large, and by 0.2 with 60% more starts, which moved a mean of six sites by 0.1. Most hardly moved, and a few by 1 eV or more. Those starts moved HSE06's vertical levels by 0.4 eV, and formation energies in both HSE06 and r²SCAN by 0.2, apart from two sites in Si₃N₄. Where we compared them, HSE06's gaps of such cells lay from about 1.5 eV under measured ones (SiO₂ and AlN) to about 1 over (Nb₂O₅), so whether a level near an edge is in a real film's gap isn't settled.", "check_against_measurements": "In HSE06, eleven vertical levels in amorphous oxides were 0.9 eV from measured absorption, photoemission and detrapping energies (root mean square), which misses our bar of 0.6, though an absorption also has the attraction that these leave out. The error in a change was 1.2 eV, against 2.1 for predicting none. HSE06's thermodynamic levels in two silicate glasses failed against redox potentials in melts: under 80% of pairs were in order, and changes were worse than predicting none. A melt compensates each charge and these cells don't, and the errors follow the defect's charge, by about 1 eV for each unit.", "definitions": "A level is the Fermi level at which two relaxed charges are equal in energy, whatever barrier lies between them. A vertical level keeps the atoms of its first charge, and has no attraction between electron and hole. Each method's edges are its own highest filled and lowest empty levels of the same cell with nothing added. They can be tail states, and they and the film's own traps can lie on the miscoordinated atoms that a fast quench leaves. U is the level at which a charge gains an electron less that at which it loses one. It is given only at sites where every carrier is on or beside the defect, so its mean needn't be the difference of the mean levels. A carrier counts as spread if under about half of it lies in a sphere of 15 atoms' volume. So small a cell can't hold a shallow, hydrogen-like state. A state with no unpaired electron is spin-restricted. Each method has its own state of each charge, which is the lowest that it found, except that one with a spread carrier has to be 0.7 eV lower to count, and one with a carrier trapped elsewhere 0.5 eV. Charges that weren't tried can be lower, as the film itself can trap further carriers. A bond is any contact within 0.45 Å of the covalent radii's sum that no third atom bridges at over 80°. Formation energies have the Fermi level at the method's own valence edge, and exchange atoms with Cl₂ molecules. They leave out what the glass itself gained, where undoing the defect shows a gain. An atom's spin or share is that in its Voronoi cell.", "charges_tried": ["+1", "0", "−1"], "site": "3 of 6", "place_angstrom": [11.66, 10.78, 3.54], "the_host_cells_atoms_by_number_of_bonds_in_r2scan": {"O": {"1": 4, "2": 59, "3": 5}, "Te": {"3": 6, "4": 21, "5": 7}}, "structure_before_relaxing_made_from_the_r2scan_host": {"lattice_angstrom": [[11.689, 0.413, 0.108], [0.408, 12.159, -0.186], [0.103, -0.189, 11.283]], "positions_angstrom": {"O1": [3.26, 4.94, 6.33], "O2": [4.18, 8.96, 10.59], "O3": [10.74, 4.18, 10.02], "O4": [5.55, 7.62, 1.23], "O5": [5.64, 3.93, 7.05], "O6": [0.35, 11.66, 9.03], "O7": [6.47, 4.13, 11.32], "O8": [8.82, 3.0, 3.57], "O9": [9.01, 12.42, 3.95], "O10": [1.46, 7.11, 0.15], "O11": [7.77, 5.45, 6.95], "O12": [10.88, 8.06, 4.29], "O13": [7.81, 9.71, 9.44], "O14": [1.95, 4.43, 10.61], "O15": [10.85, 7.01, 6.99], "O16": [8.89, 3.19, 0.95], "O17": [8.99, 0.51, 8.38], "O18": [0.44, 1.87, 5.2], "O19": [8.43, 5.95, 0.67], "O20": [6.99, 1.53, 10.5], "O21": [9.34, 10.75, 6.12], "O22": [8.94, 6.04, 4.64], "O23": [3.32, 7.07, 8.17], "O24": [5.22, 1.36, 7.02], "O25": [9.99, 0.0, 0.33], "O26": [1.69, 9.09, 3.88], "O27": [10.62, 7.76, 0.66], "O28": [4.15, 11.23, 5.41], "O29": [8.18, 9.56, 4.22], "O30": [6.61, 2.47, 1.99], "O31": [1.73, 1.72, 9.94], "O32": [3.09, 8.32, 1.69], "O33": [6.19, 5.41, 9.15], "O34": [1.6, 1.04, 2.68], "O35": [4.72, 3.92, 3.41], "O36": [8.31, 3.49, 9.14], "O37": [-0.43, -0.4, 6.59], "O38": [5.25, 12.32, 0.53], "O39": [4.53, 6.67, 3.9], "O40": [9.64, 10.31, 2.04], "O41": [8.12, 8.68, 0.53], "O42": [9.12, 7.38, 9.28], "O43": [6.41, 10.2, 6.38], "O44": [9.87, 3.98, 5.93], "O45": [3.16, 2.78, 8.02], "O46": [11.67, 6.57, 9.51], "O47": [6.04, 2.11, 4.54], "O48": [1.32, 6.47, 2.78], "O49": [2.12, 3.72, 2.27], "O50": [3.59, 11.19, 2.5], "O51": [4.33, 10.13, 8.07], "O52": [3.75, 5.55, 1.47], "O53": [4.48, 1.19, 9.74], "O54": [6.17, 12.07, 3.06], "O55": [6.7, 7.77, 7.94], "O56": [3.46, 1.34, 4.48], "O57": [1.02, 9.96, -0.29], "O58": [2.28, 9.59, 6.5], "O59": [5.37, 9.34, 3.53], "O60": [10.89, 2.61, 7.91], "O61": [13.44, 7.4, 5.84], "O62": [10.43, 5.86, 2.52], "O63": [10.73, 1.4, 2.59], "O64": [6.58, 7.69, 5.28], "O65": [7.82, 2.35, 6.4], "O66": [0.48, 2.58, 0.81], "O67": [7.73, 11.53, 0.38], "O68": [3.0, 11.38, 9.91], "Te69": [7.51, 4.32, 1.57], "Te70": [2.09, 5.96, 7.38], "Te71": [4.98, 1.97, 2.93], "Te72": [4.38, 9.57, 6.23], "Te73": [6.7, 0.92, 5.91], "Te74": [9.26, 10.42, 0.15], "Te75": [0.16, 5.71, -0.1], "Te76": [0.6, 11.78, -0.38], "Te77": [10.84, 6.19, 4.36], "Te78": [8.11, 4.29, 5.34], "Te79": [9.74, 10.68, 4.1], "Te80": [10.57, 11.31, 7.82], "Te81": [9.13, 7.36, 1.74], "Te82": [5.95, 5.99, 7.35], "Te83": [7.79, 8.96, 6.11], "Te84": [2.77, 12.04, 4.05], "Te85": [2.89, 9.55, 9.37], "Te86": [10.13, 6.02, 8.36], "Te87": [2.26, 3.03, 0.23], "Te88": [6.46, 3.32, 9.58], "Te89": [9.98, 2.54, 9.64], "Te90": [4.12, 3.04, 6.4], "Te91": [8.81, 1.54, 2.38], "Te92": [10.5, 1.92, 6.14], "Te93": [3.95, 7.2, 0.35], "Te94": [7.35, 7.98, 9.83], "Te95": [6.05, 7.59, 3.32], "Te96": [1.2, 8.15, 1.98], "Te97": [6.43, 12.06, 10.26], "Te98": [5.39, 10.77, 1.97], "Te99": [0.35, 2.43, 2.8], "Te100": [0.9, 8.7, 5.53], "Te101": [2.93, 0.85, 8.75], "Te102": [3.2, 5.15, 3.25], "Cl103": [11.66, 10.78, 3.54]}}, "gap_in_hse06_ev": 3.94, "gap_in_r2scan_ev": 3.1, "levels": [{"charges": "+1/0", "above_valence_edge_in_hse06_ev": 2.0, "below_conduction_edge_in_hse06_ev": 1.94, "above_valence_edge_in_r2scan_ev": 1.5, "notes_on_hse06": ["Here a carrier lies mainly on the film's atoms beyond the defect's first neighbours at charge +1, in a trap that the film has anyway or that the defect made."]}, {"charges": "0/−1", "above_valence_edge_in_hse06_ev": 0.76, "below_conduction_edge_in_hse06_ev": 3.18, "above_valence_edge_in_r2scan_ev": 0.35}, {"charges": "+1/−1", "above_valence_edge_in_hse06_ev": 1.38, "below_conduction_edge_in_hse06_ev": 2.56, "above_valence_edge_in_r2scan_ev": 0.93, "notes_on_hse06": ["Here a carrier lies mainly on the film's atoms beyond the defect's first neighbours at charge +1, in a trap that the film has anyway or that the defect made."]}], "vertical_levels": [{"from_charge": "0", "to_charge": "+1", "above_valence_edge_in_hse06_ev": 0.24, "below_conduction_edge_in_hse06_ev": 3.7}, {"from_charge": "0", "to_charge": "−1", "above_valence_edge_in_hse06_ev": 2.1, "below_conduction_edge_in_hse06_ev": 1.84}], "states_in_hse06": [{"charge": "+1", "unpaired_electrons": 0, "carriers": "some trapped elsewhere in the film", "lowest_of_the_charges_tried_at_fermi_levels": "below 1.38 eV", "formation_energy_in_hse06_ev": -0.89, "formation_energy_in_r2scan_ev": -0.73, "correction_included_in_hse06_ev": 0.12, "bonds_of_the_added_Cl": "Te at 2.64 Å", "trapped_pairs": [{"what": "two holes, on a Te that five or six short bonds show to be hexavalent", "mainly_on": [{"atom": "Te102", "from_the_added_atom_angstrom": 6.1, "bonds": "O at 1.89, O at 1.89, O at 1.90, O at 1.92, O at 1.96, O at 1.97 Å"}]}], "unpaired_electrons_tried_in_either_method": [0, 2], "starts": {"HSE06": 1, "r²SCAN": 18}, "largest_force_ev_per_angstrom": 0.026, "relaxed_positions_of_atoms_that_moved_over_0.15_angstrom": {"O1": [2.75, 4.76, 5.13], "O2": [3.85, 9.04, 10.78], "O3": [10.6, 4.08, 10.0], "O4": [5.4, 7.71, 1.3], "O5": [5.78, 3.78, 7.32], "O6": [0.0, 11.98, 9.07], "O12": [11.11, 8.0, 4.38], "O15": [10.79, 6.91, 6.85], "O17": [8.73, 0.51, 8.11], "O23": [3.47, 5.51, 7.77], "O24": [5.4, 1.25, 6.94], "O25": [9.85, 0.0, 0.4], "O26": [1.83, 8.83, 4.16], "O27": [10.6, 7.71, 0.47], "O32": [3.0, 8.29, 1.86], "O34": [1.69, 1.17, 2.79], "O35": [4.83, 4.03, 3.52], "O36": [8.11, 3.5, 9.08], "O40": [9.38, 10.23, 2.06], "O45": [3.13, 2.53, 7.7], "O46": [11.74, 6.49, 9.34], "O48": [1.75, 6.27, 3.23], "O49": [2.34, 3.71, 2.6], "O50": [3.66, 11.35, 2.64], "O53": [4.37, 1.08, 9.62], "O56": [3.5, 1.45, 4.67], "O57": [0.78, 9.97, -0.82], "O58": [2.2, 9.77, 6.6], "O60": [10.72, 2.64, 7.84], "O61": [13.62, 7.57, 6.43], "O62": [10.69, 6.04, 2.53], "O63": [10.79, 1.69, 2.53], "O65": [7.94, 2.39, 6.29], "O66": [0.65, 2.75, 0.89], "O67": [7.59, 11.46, 0.39], "O68": [2.76, 11.39, 9.85], "Te70": [1.98, 5.32, 6.81], "Te72": [4.37, 9.68, 6.34], "Te73": [6.98, 0.86, 5.86], "Te76": [0.41, 11.8, -0.43], "Te80": [10.41, 11.36, 7.75], "Te84": [2.77, 12.17, 4.15], "Te85": [2.68, 9.54, 9.42], "Te87": [2.32, 3.02, 0.03], "Te88": [6.3, 3.43, 9.61], "Te89": [9.77, 2.54, 9.54], "Te90": [4.43, 2.8, 6.36], "Te91": [8.91, 1.68, 2.31], "Te93": [3.78, 7.25, 0.42], "Te96": [1.23, 8.02, 2.46], "Te99": [0.52, 2.6, 2.87], "Te100": [0.91, 8.67, 5.81], "Te101": [2.82, 0.72, 8.66], "Cl103": [12.45, 11.02, 2.29]}}, {"charge": "0", "unpaired_electrons": 1, "carriers": "on or beside the defect", "formation_energy_in_hse06_ev": 1.11, "formation_energy_in_r2scan_ev": 0.77, "bonds_of_the_added_Cl": "Te at 2.51 Å", "atoms_with_most_spin": [{"atom": "Te79", "spin": 0.25, "from_the_added_atom_angstrom": 2.5, "bonds": "O at 1.85, O at 1.91, O at 1.95, O at 2.06, Cl at 2.51 Å"}, {"atom": "Cl103", "spin": 0.2}, {"atom": "O21", "spin": 0.12, "from_the_added_atom_angstrom": 3.3, "bonds": "Te at 1.95, Te at 2.14 Å"}, {"atom": "O29", "spin": 0.12, "from_the_added_atom_angstrom": 4.4, "bonds": "Te at 1.91, Te at 2.05 Å"}], "other_minima": [{"uncorrected_energy_over_this_in_hse06_ev": -0.09, "unpaired_electrons": 1, "carriers": "some trapped elsewhere in the film"}], "unpaired_electrons_tried_in_either_method": [1], "starts": {"HSE06": 2, "r²SCAN": 25}, "largest_force_ev_per_angstrom": 0.03, "relaxed_positions_of_atoms_that_moved_over_0.15_angstrom": {"O1": [3.39, 4.91, 6.43], "O2": [4.04, 9.01, 10.72], "O6": [0.22, 11.78, 9.22], "O8": [8.72, 3.15, 3.52], "O12": [10.9, 8.0, 4.14], "O15": [10.65, 7.16, 6.97], "O18": [0.55, 2.03, 5.26], "O21": [9.73, 10.76, 5.99], "O25": [10.02, -0.07, 0.57], "O26": [1.93, 8.55, 4.02], "O28": [4.02, 11.25, 5.55], "O29": [7.93, 9.67, 4.36], "O37": [-0.2, -0.15, 6.79], "O39": [4.67, 6.6, 3.87], "O40": [9.4, 10.15, 2.07], "O42": [9.06, 7.23, 9.37], "O43": [6.29, 10.19, 6.54], "O48": [1.31, 6.23, 2.69], "O49": [2.36, 3.63, 2.26], "O51": [4.18, 10.14, 8.16], "O58": [2.17, 9.49, 6.56], "O60": [10.82, 2.75, 7.9], "O61": [13.32, 7.2, 6.06], "O63": [10.75, 1.81, 2.46], "O66": [0.63, 2.73, 0.78], "Te70": [2.18, 5.81, 7.53], "Te72": [4.26, 9.6, 6.34], "Te79": [9.54, 10.66, 4.05], "Te80": [10.73, 11.4, 7.78], "Te83": [7.63, 8.94, 6.25], "Te84": [2.75, 12.19, 4.13], "Te85": [2.75, 9.55, 9.5], "Te87": [2.38, 3.11, 0.1], "Te91": [8.86, 1.73, 2.3], "Te96": [1.24, 8.01, 2.18], "Te99": [0.53, 2.63, 2.75], "Te100": [0.89, 8.51, 5.58], "Te102": [3.35, 5.1, 3.24], "Cl103": [11.9, 11.32, 3.53]}}, {"charge": "−1", "unpaired_electrons": 0, "lowest_of_the_charges_tried_at_fermi_levels": "above 1.38 eV", "formation_energy_in_hse06_ev": 1.87, "formation_energy_in_r2scan_ev": 1.12, "correction_included_in_hse06_ev": -0.08, "bonds_of_the_added_Cl": "none", "unpaired_electrons_tried_in_either_method": [0], "starts": {"HSE06": 1, "r²SCAN": 15}, "largest_force_ev_per_angstrom": 0.031, "relaxed_positions_of_atoms_that_moved_over_0.15_angstrom": {"O2": [3.97, 9.06, 10.76], "O4": [5.46, 7.75, 1.31], "O6": [0.17, 11.93, 9.11], "O9": [9.16, 12.43, 3.95], "O15": [10.66, 7.11, 6.98], "O23": [3.37, 6.87, 8.33], "O26": [1.81, 8.73, 4.12], "O28": [4.01, 11.23, 5.51], "O32": [3.0, 8.31, 1.84], "O34": [1.7, 1.2, 2.69], "O35": [4.88, 3.88, 3.29], "O40": [9.43, 10.22, 2.08], "O42": [9.04, 7.19, 9.38], "O48": [1.5, 6.26, 2.94], "O49": [2.29, 3.72, 2.21], "O57": [0.9, 9.98, -0.63], "O58": [2.24, 9.45, 6.63], "O61": [13.35, 7.21, 6.12], "O63": [10.78, 1.76, 2.47], "O66": [0.61, 2.7, 0.76], "O68": [2.85, 11.4, 9.85], "Te70": [2.2, 5.73, 7.56], "Te85": [2.76, 9.54, 9.44], "Te87": [2.37, 3.1, 0.09], "Te91": [8.89, 1.66, 2.32], "Te93": [3.85, 7.29, 0.45], "Te96": [1.18, 8.0, 2.34], "Te99": [0.53, 2.64, 2.72], "Te100": [0.88, 8.51, 5.73], "Cl103": [12.36, 11.23, 2.45]}}]}